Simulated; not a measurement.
{"formula": "PbBiFeTiO6", "space_group": "Imm2", "property": "electric field gradients and quadrupole couplings", "method": {"name": "r²SCAN+U (U = 2.5 eV on Fe and 1.4 eV on Ti)", "program": "dft", "known_error": "In our tests on 74 crystals, none a known magnet or with a U, 83 quadrupole couplings lay typically 10% from the measured ones, but small ones can be far off, and in four salts with nearly degenerate d orbitals Fe's Mössbauer splittings were mostly 1.6 to 3 times too large."}, "notes": ["The gradients are for atoms at rest. Vzz is the tensor's principal value of largest size. A coupling is the size of eQVzz/h, for the isotope's tabulated quadrupole moment Q (Stone, IAEA, INDC(NDS)-0833, 2021, and for Bi arXiv:2503.19488). A site's number counts its element's sites in the structure's order. The gradients are calculated with harder PAW data than usual, which can change the gradients at elements other than Bi by about a tenth.", "Spin–orbit coupling is left out, which can move the gradients at and beside Pb and Bi. In our tests it moved some heavy elements' by next to nothing, and Bi's in Bi₂Se₃ by over half.", "The gradients are those of the magnetic state, whose order, uneven filling of the orbitals or slight distortion can give a site a gradient or an asymmetry that the structure's symmetry forbids. Where it makes a site's atoms differ, the largest is given. An NQR line leaves out the hyperfine field of that order, which would split it.", "The remaining notes are on the crystal's structure and ground state.", "In our tests on oxides, the gap in r²SCAN with a U missed measured ones by 0.5 eV on average, and was about as often too wide as too narrow.", "With spin–orbit coupling a gap in r²SCAN+U is usually too narrow, so it needn't be nearer the real one than the gap without.", "r²SCAN+U can choose the wrong magnetic order, or give one to a crystal that really has none."], "caution": "Some of these results are doubtful; see the notes after them.", "structure": {"cell": {"a": 5.389, "b": 5.4, "c": 9.185}, "sites": [["Pb", "2a", 0, 0, 0], ["Bi", "2a", 0, 0, 0.4675], ["Fe", "2b", 0, 0.5, 0.2565], ["Ti", "2b", 0, 0.5, 0.774], ["O", "2b", 0, 0.5, 0.0576], ["O", "2b", 0, 0.5, 0.5841], ["O", "8e", 0.2444, 0.2447, 0.327]], "relaxed_in": "r²SCAN+U (U = 2.5 eV on Fe and 1.4 eV on Ti)", "starting_structure": "a calculated one from the Materials Project"}, "values": {"sites": {"Pb": {"Vzz_1e21_V_per_m2": 6.63, "asymmetry": 0.22}, "Bi": {"Vzz_1e21_V_per_m2": -28.7, "asymmetry": 0.13, "Vzz_axis": "along c", "isotope": "209Bi", "quadrupole_coupling_size_MHz": 293, "highest_NQR_line_MHz": 48.7}, "Fe": {"Vzz_1e21_V_per_m2": -4.13, "asymmetry": 0.43}, "Ti": {"Vzz_1e21_V_per_m2": -1.28, "asymmetry": 0.66, "isotope": "49Ti", "quadrupole_coupling_size_MHz": 7.63, "highest_NQR_line_MHz": 1.56}, "O1": {"Vzz_1e21_V_per_m2": -1.12, "asymmetry": 0.86, "isotope": "17O", "quadrupole_coupling_size_MHz": 0.695, "highest_NQR_line_MHz": 0.188}, "O2": {"Vzz_1e21_V_per_m2": -1.58, "asymmetry": 0.39, "isotope": "17O", "quadrupole_coupling_size_MHz": 0.975, "highest_NQR_line_MHz": 0.285}, "O3": {"Vzz_1e21_V_per_m2": -2.76, "asymmetry": 0.54, "isotope": "17O", "quadrupole_coupling_size_MHz": 1.71, "highest_NQR_line_MHz": 0.488}}}, "ground_state": {"method": "r²SCAN+U", "program": "dft", "energy_above_hull_meV_per_atom": 19, "magnetic_order": "antiferromagnetic"}, "notes_on_the_results": {"notes": ["By Löwdin's projections, Bi's p orbital along the axis of Vzz holds 0.63 electrons, and the two across it 0.52 each on average. These counts move charge from anions to cations, so they compare only between sites with like neighbours, and to about 0.03 electron. In our tests an imbalance of under 0.2 electron followed the gradient poorly.", "Where the asymmetry is near 1, Vzz's sign and axis say little."]}, "run_times": {"this_property": ["r²SCAN+U single point with electric field gradients (20 atoms, 150 k-points, spin-polarised, 800 eV cutoff): 62 s on 16 vCPUs (Intel Xeon).", "r²SCAN+U single point (20 atoms, 150 k-points, spin-polarised): 31 s on 16 vCPUs (Intel Xeon).", "Together these used 25 vCPU-minutes."]}}